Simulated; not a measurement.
{"formula": "Zr2Co", "space_group": "I4/mcm", "property": "a calculation that gave no result", "of": "relaxed structure and ground state", "method": {"name": "r²SCAN", "program": "ABINIT 10.8.3", "in_general": "The crystal is relaxed with density functional theory in ABINIT, a plane-wave PAW code, using r²SCAN, a meta-GGA functional, with spin. DFT starts from a learned potential's guess (PET-MAD or PET-OMat) where that lies near the starting structure, and from the starting structure too where the guess goes far. A few collinear magnetic orders are tried wherever a moment survives, and the relaxation keeps the starting symmetry unless such an order lowers it. All this is at 0 K, for perfectly ordered crystals, without zero-point energy, spin–orbit coupling, a Hubbard U or long-range dispersion forces. ABINIT's PAW files are the JTH set, which was made with PBE."}, "notes": ["Its times may leave out other runs that it had begun."], "structure": {"relaxed_in": null, "starting_structure": "a measured one from the Crystallography Open Database", "before_relaxation": {"space_group": "I4/mcm", "cell": {"a": 6.364, "c": 5.518}, "sites": [["Zr", "8h", 0.1704, 0.6704, 0], ["Co", "4a", 0, 0, 0.25]]}}, "notes_on_the_results": {"notes": ["Our own script stopped ABINIT's run of band energies, because its log had been silent for 30 minutes. But ABINIT logs only the first k-point of such a run, so it was probably still working. That is listed as an error, though the stop was ours."]}, "run_times": {"this_calculation": ["ABINIT, r²SCAN single point, 21 runs: from 67 s (6 atoms, 6×6×6 k-mesh, light settings) to 3.3 h (12 atoms, 108 k-points, spin-polarised, light settings) on 16 vCPUs, summing to 17 h.", "The learned potential PET-OMat, finite-difference Hessian to precondition DFT's relaxation, 8 runs: from 5 s (6 atoms) to 12 s (12 atoms) on 4 vCPUs, summing to 75 s.", "ABINIT, r²SCAN relaxation, 8 runs: from 4.8 min (6 atoms, 192 k-points, 3 steps) to 3.9 h (12 atoms, 256 k-points, spin-polarised, 3 steps) on 16 vCPUs, summing to 12 h.", "ABINIT, r²SCAN single point with band energies, unfinished (12 atoms, 256 k-points, spin-polarised): 4.4 h on 16 vCPUs (AMD EPYC).", "Together these used 535 vCPU-hours."]}}